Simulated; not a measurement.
{"material": "amorphous Ca₀.₉Hf₀.₁O₁.₁ on 4H-SiC", "family": "amorphous insulators on GaN and silicon carbide", "design": {"channel": "4H-SiC", "host": "Ca", "guest": "Hf", "share": 0.1, "nitrogen": 0}, "what": "one periodic stack of amorphous Ca₀.₉Hf₀.₁O₁.₁ and 4H-SiC(0001), with two interfaces", "formula": "Ca44Hf5C120H24O66Si120", "method": "Quenched from the melt with the learned potential PET-MAD, and partly relaxed in r²SCAN with the channel's inner planes held. The barriers use this stack's line-up, HSE06 edges for the channel, and dielectric-dependent PBE0 edges for the vibrating glass. The channel is two mirrored halves, whose backs are capped with hydrogen and face each other across a gap.", "check_against_measurements": {"summary": "Barriers for holes were compared with 18 photoemission values from three groups, mostly of simple oxides on GaN. A change of insulator within one group's values was 0.63 eV off, against 1.03 eV for predicting no change, but among the metal oxides alone it was hardly better than predicting no change. Barriers for electrons failed the same check (1.6 eV off, no better than no change), and oxynitrides, the interface's own dipole and the other properties are unchecked.", "properties": {"barrier for holes": {"bar": "missed, with an error in a change of 0.63 eV, where 0.5 was allowed and predicting no change gives 1.03", "least_change_taken_as_resolved": "0.65 eV"}}, "failed": {"barrier for electrons": "an error in a change of 1.63 eV, against a bar of 0.50 and 1.60 for predicting no change"}}, "known_limit": "Against 12 measured cases on GaN and SiC, ten of this method's conduction edges were within about 0.8 eV, as often high as low. MgO's was about 3 eV too low, and that of an oxide of Al and Ti 1.5 eV too high. So a change in the barrier for electrons between insulators was no better than predicting none.", "caveats": ["By our own rule, a cell is partly crystallised if its cations' strongest Bragg peak is over half a perfect crystal's. Glassy ones have 0.15 to 0.4 of it, and some lie between.", "The hybrid's gaps of these glasses can miss those of real films by about 2 eV either way. Silica's is 9.9 eV against a measured 8.9 (Afanas'ev and Stesmans, 2000), and MgO's barriers on GaN are 2.3 eV for holes and 0.1 for electrons, against a measured 1.2 and 2.8 (Supardan and colleagues, 2019)."], "quench_ps": 13.8, "partly_crystallised": false, "strongest_bragg_peak_of_the_cations": 0.316, "barriers_ev": {"electrons": -1.08, "holes": 2.859}, "r2scan_gap_at_one_k_point_ev": 0.144, "largest_force_left_ev_angstrom": 0.08, "structure_from_learned_potential": {"lattice_angstrom": [[9.228, 5.328, 0.0], [-9.228, 5.328, 0.0], [0.0, 0.0, 52.258]], "sites_fractional": [["Si", 0.991, 0.4947, 0.526], ["Si", 0.17, 0.8276, 0.5257], ["Si", 0.9995, 0.0001, 0.5165], ["Si", 0.1726, 0.3446, 0.5254], ["Si", 0.3322, 0.6676, 0.5254], ["Si", 0.3202, 0.157, 0.5264], ["Si", 0.5067, 0.4972, 0.5259], ["Si", 0.6533, 0.8275, 0.5255], ["Si", 0.5021, 0.0096, 0.5258], ["Si", 0.6673, 0.3338, 0.5263], ["Si", 0.8356, 0.6805, 0.526], ["Si", 0.8428, 0.1636, 0.5265], ["C", 0.1622, 0.6602, 0.5127], ["C", 0.3306, 0.9985, 0.5129], ["C", 0.1643, 0.1711, 0.5124], ["C", 0.3406, 0.5043, 0.5128], ["C", 0.4955, 0.8375, 0.5126], ["C", 0.4946, 0.3247, 0.5137], ["C", 0.666, 0.6685, 0.5127], ["C", 0.8283, 0.9933, 0.5125], ["C", 0.6752, 0.1699, 0.5137], ["C", 0.8303, 0.5061, 0.5136], ["C", 0.006, 0.8358, 0.5121], ["C", 0.001, 0.3333, 0.513], ["Si", 0.166, 0.6652, 0.4768], ["Si", 0.3335, 0.9998, 0.4769], ["Si", 0.1676, 0.1687, 0.4757], ["Si", 0.335, 0.5014, 0.4768], ["Si", 0.4986, 0.8338, 0.4767], ["Si", 0.499, 0.3313, 0.4772], ["Si", 0.6658, 0.6662, 0.4768], ["Si", 0.8311, 0.9988, 0.4758], ["Si", 0.6686, 0.1678, 0.4772], ["Si", 0.8323, 0.501, 0.4772], ["Si", 0.0011, 0.8324, 0.4756], ["Si", 1.0, 0.334, 0.4769], ["C", 0.1667, 0.5, 0.4643], ["C", 0.3333, 0.8333, 0.4643], ["C", 0.1667, 1.0, 0.4643], ["C", 0.3333, 0.3333, 0.4643], ["C", 0.5, 0.6667, 0.4643], ["C", 0.5, 0.1667, 0.4643], ["C", 0.6667, 0.5, 0.4643], ["C", 0.8333, 0.8333, 0.4643], ["C", 0.6667, 1.0, 0.4643], ["C", 0.8333, 0.3333, 0.4643], ["C", 0.0, 0.6667, 0.4643], ["C", 0.0, 0.1667, 0.4643], ["Si", 0.1667, 0.5, 0.428], ["Si", 0.3333, 0.8333, 0.428], ["Si", 0.1667, 1.0, 0.428], ["Si", 0.3333, 0.3333, 0.428], ["Si", 0.5, 0.6667, 0.428], ["Si", 0.5, 0.1667, 0.428], ["Si", 0.6667, 0.5, 0.428], ["Si", 0.8333, 0.8333, 0.428], ["Si", 0.6667, 1.0, 0.428], ["Si", 0.8333, 0.3333, 0.428], ["Si", 0.0, 0.6667, 0.428], ["Si", 0.0, 0.1667, 0.428], ["C", 0.1667, 0.6667, 0.416], ["C", 0.3333, 0.0, 0.416], ["C", 0.1667, 0.1667, 0.416], ["C", 0.3333, 0.5, 0.416], ["C", 0.5, 0.8333, 0.416], ["C", 0.5, 0.3333, 0.416], ["C", 0.6667, 0.6667, 0.416], ["C", 0.8333, 0.0, 0.416], ["C", 0.6667, 0.1667, 0.416], ["C", 0.8333, 0.5, 0.416], ["C", 0.0, 0.8333, 0.416], ["C", 0.0, 0.3333, 0.416], ["Si", 0.1667, 0.6667, 0.3798], ["Si", 0.3333, 0.0, 0.3798], ["Si", 0.1667, 0.1667, 0.3798], ["Si", 0.3333, 0.5, 0.3798], ["Si", 0.5, 0.8333, 0.3798], ["Si", 0.5, 0.3333, 0.3798], ["Si", 0.6667, 0.6667, 0.3798], ["Si", 0.8333, 0.0, 0.3798], ["Si", 0.6667, 0.1667, 0.3798], ["Si", 0.8333, 0.5, 0.3798], ["Si", 0.0, 0.8333, 0.3798], ["Si", 0.0, 0.3333, 0.3798], ["C", 1.0, 0.5, 0.3679], ["C", 0.1667, 0.8333, 0.3679], ["C", 0.0, 0.0, 0.3679], ["C", 0.1667, 0.3333, 0.3679], ["C", 0.3333, 0.6667, 0.3679], ["C", 0.3333, 0.1667, 0.3679], ["C", 0.5, 0.5, 0.3679], ["C", 0.6667, 0.8333, 0.3679], ["C", 0.5, 1.0, 0.3679], ["C", 0.6667, 0.3333, 0.3679], ["C", 0.8333, 0.6667, 0.3679], ["C", 0.8333, 0.1667, 0.3679], ["Si", 1.0, 0.5, 0.3317], ["Si", 0.1667, 0.8333, 0.3317], ["Si", 0.0, 0.0, 0.3317], ["Si", 0.1667, 0.3333, 0.3317], ["Si", 0.3333, 0.6667, 0.3317], ["Si", 0.3333, 0.1667, 0.3317], ["Si", 0.5, 0.5, 0.3317], ["Si", 0.6667, 0.8333, 0.3317], ["Si", 0.5, 1.0, 0.3317], ["Si", 0.6667, 0.3333, 0.3317], ["Si", 0.8333, 0.6667, 0.3317], ["Si", 0.8333, 0.1667, 0.3317], ["C", 0.1667, 0.6667, 0.3196], ["C", 0.3333, 0.0, 0.3196], ["C", 0.1667, 0.1667, 0.3196], ["C", 0.3333, 0.5, 0.3196], ["C", 0.5, 0.8333, 0.3196], ["C", 0.5, 0.3333, 0.3196], ["C", 0.6667, 0.6667, 0.3196], ["C", 0.8333, 0.0, 0.3196], ["C", 0.6667, 0.1667, 0.3196], ["C", 0.8333, 0.5, 0.3196], ["C", 0.0, 0.8333, 0.3196], ["C", 0.0, 0.3333, 0.3196], ["H", 0.1667, 0.6667, 0.2991], ["H", 0.3333, 0.0, 0.2991], ["H", 0.1667, 0.1667, 0.2991], ["H", 0.3333, 0.5, 0.2991], ["H", 0.5, 0.8333, 0.2991], ["H", 0.5, 0.3333, 0.2991], ["H", 0.6667, 0.6667, 0.2991], ["H", 0.8333, 0.0, 0.2991], ["H", 0.6667, 0.1667, 0.2991], ["H", 0.8333, 0.5, 0.2991], ["H", 0.0, 0.8333, 0.2991], ["H", 0.0, 0.3333, 0.2991], ["Si", 0.0017, 0.5027, 0.9983], ["Si", 0.1716, 0.8372, 0.001], ["Si", 0.9995, 0.0029, 0.9999], ["Si", 0.173, 0.3409, 0.9983], ["Si", 0.3362, 0.6719, 0.9988], ["Si", 0.3323, 0.1639, 0.0012], ["Si", 0.5023, 0.5014, 0.9993], ["Si", 0.6663, 0.8352, 0.999], ["Si", 0.5025, 0.0043, 0.9987], ["Si", 0.6666, 0.3351, 0.0003], ["Si", 0.8334, 0.6699, 0.0003], ["Si", 0.835, 0.1701, 0.9983], ["C", 0.1678, 0.6678, 0.0115], ["C", 0.3367, 0.0012, 0.013], ["C", 0.1664, 0.1697, 0.0115], ["C", 0.3368, 0.505, 0.0114], ["C", 0.5012, 0.8369, 0.0115], ["C", 0.4992, 0.3337, 0.0121], ["C", 0.6666, 0.6688, 0.012], ["C", 0.8338, 0.0025, 0.0112], ["C", 0.6691, 0.1691, 0.0116], ["C", 0.8352, 0.5023, 0.0117], ["C", 0.0025, 0.8375, 0.0119], ["C", 0.0028, 0.3364, 0.0107], ["Si", 0.1668, 0.6664, 0.0478], ["Si", 0.3344, 0.0001, 0.0485], ["Si", 0.1662, 0.1674, 0.0479], ["Si", 0.3339, 0.5011, 0.0477], ["Si", 0.5001, 0.8339, 0.0476], ["Si", 0.4999, 0.3336, 0.0481], ["Si", 0.6661, 0.6669, 0.0479], ["Si", 0.8333, 0.0005, 0.0477], ["Si", 0.6671, 0.1668, 0.0477], ["Si", 0.8339, 0.5002, 0.0478], ["Si", 0.0003, 0.8343, 0.0481], ["Si", 0.0004, 0.3339, 0.0473], ["C", 0.1667, 0.5, 0.0601], ["C", 0.3333, 0.8333, 0.0601], ["C", 0.1667, 1.0, 0.0601], ["C", 0.3333, 0.3333, 0.0601], ["C", 0.5, 0.6667, 0.0601], ["C", 0.5, 0.1667, 0.0601], ["C", 0.6667, 0.5, 0.0601], ["C", 0.8333, 0.8333, 0.0601], ["C", 0.6667, 1.0, 0.0601], ["C", 0.8333, 0.3333, 0.0601], ["C", 0.0, 0.6667, 0.0601], ["C", 0.0, 0.1667, 0.0601], ["Si", 0.1667, 0.5, 0.0964], ["Si", 0.3333, 0.8333, 0.0964], ["Si", 0.1667, 1.0, 0.0964], ["Si", 0.3333, 0.3333, 0.0964], ["Si", 0.5, 0.6667, 0.0964], ["Si", 0.5, 0.1667, 0.0964], ["Si", 0.6667, 0.5, 0.0964], ["Si", 0.8333, 0.8333, 0.0964], ["Si", 0.6667, 1.0, 0.0964], ["Si", 0.8333, 0.3333, 0.0964], ["Si", 0.0, 0.6667, 0.0964], ["Si", 0.0, 0.1667, 0.0964], ["C", 0.1667, 0.6667, 0.1084], ["C", 0.3333, 0.0, 0.1084], ["C", 0.1667, 0.1667, 0.1084], ["C", 0.3333, 0.5, 0.1084], ["C", 0.5, 0.8333, 0.1084], ["C", 0.5, 0.3333, 0.1084], ["C", 0.6667, 0.6667, 0.1084], ["C", 0.8333, 0.0, 0.1084], ["C", 0.6667, 0.1667, 0.1084], ["C", 0.8333, 0.5, 0.1084], ["C", 0.0, 0.8333, 0.1084], ["C", 0.0, 0.3333, 0.1084], ["Si", 0.1667, 0.6667, 0.1446], ["Si", 0.3333, 0.0, 0.1446], ["Si", 0.1667, 0.1667, 0.1446], ["Si", 0.3333, 0.5, 0.1446], ["Si", 0.5, 0.8333, 0.1446], ["Si", 0.5, 0.3333, 0.1446], ["Si", 0.6667, 0.6667, 0.1446], ["Si", 0.8333, 0.0, 0.1446], ["Si", 0.6667, 0.1667, 0.1446], ["Si", 0.8333, 0.5, 0.1446], ["Si", 0.0, 0.8333, 0.1446], ["Si", 0.0, 0.3333, 0.1446], ["C", 1.0, 0.5, 0.1565], ["C", 0.1667, 0.8333, 0.1565], ["C", 0.0, 0.0, 0.1565], ["C", 0.1667, 0.3333, 0.1565], ["C", 0.3333, 0.6667, 0.1565], ["C", 0.3333, 0.1667, 0.1565], ["C", 0.5, 0.5, 0.1565], ["C", 0.6667, 0.8333, 0.1565], ["C", 0.5, 1.0, 0.1565], ["C", 0.6667, 0.3333, 0.1565], ["C", 0.8333, 0.6667, 0.1565], ["C", 0.8333, 0.1667, 0.1565], ["Si", 1.0, 0.5, 0.1927], ["Si", 0.1667, 0.8333, 0.1927], ["Si", 0.0, 0.0, 0.1927], ["Si", 0.1667, 0.3333, 0.1927], ["Si", 0.3333, 0.6667, 0.1927], ["Si", 0.3333, 0.1667, 0.1927], ["Si", 0.5, 0.5, 0.1927], ["Si", 0.6667, 0.8333, 0.1927], ["Si", 0.5, 1.0, 0.1927], ["Si", 0.6667, 0.3333, 0.1927], ["Si", 0.8333, 0.6667, 0.1927], ["Si", 0.8333, 0.1667, 0.1927], ["C", 0.1667, 0.6667, 0.2048], ["C", 0.3333, 0.0, 0.2048], ["C", 0.1667, 0.1667, 0.2048], ["C", 0.3333, 0.5, 0.2048], ["C", 0.5, 0.8333, 0.2048], ["C", 0.5, 0.3333, 0.2048], ["C", 0.6667, 0.6667, 0.2048], ["C", 0.8333, 0.0, 0.2048], ["C", 0.6667, 0.1667, 0.2048], ["C", 0.8333, 0.5, 0.2048], ["C", 0.0, 0.8333, 0.2048], ["C", 0.0, 0.3333, 0.2048], ["H", 0.1667, 0.6667, 0.2253], ["H", 0.3333, 0.0, 0.2253], ["H", 0.1667, 0.1667, 0.2253], ["H", 0.3333, 0.5, 0.2253], ["H", 0.5, 0.8333, 0.2253], ["H", 0.5, 0.3333, 0.2253], ["H", 0.6667, 0.6667, 0.2253], ["H", 0.8333, 0.0, 0.2253], ["H", 0.6667, 0.1667, 0.2253], ["H", 0.8333, 0.5, 0.2253], ["H", 0.0, 0.8333, 0.2253], ["H", 0.0, 0.3333, 0.2253], ["O", 0.8133, 0.2362, 0.6691], ["Ca", 0.0634, 0.7542, 0.782], ["Ca", 0.1311, 0.6094, 0.583], ["O", 0.3322, 0.7391, 0.9101], ["Ca", 0.5631, 0.7767, 0.6356], ["O", 0.1067, 0.5351, 0.6652], ["O", 0.3184, 0.1418, 0.9703], ["O", 0.3321, 0.6684, 0.6119], ["O", 0.9942, 0.6809, 0.6121], ["Ca", 0.4672, 0.3053, 0.9439], ["O", 0.0282, 0.809, 0.9264], ["O", 0.7028, 0.688, 0.6119], ["Ca", 0.5488, 0.1072, 0.6372], ["O", 0.23, 0.1583, 0.9232], ["O", 0.2743, 0.1303, 0.5568], ["Ca", 0.1273, 0.4484, 0.7462], ["O", 0.6056, 0.0338, 0.9072], ["O", 0.1739, 0.6375, 0.7734], ["Ca", 0.3687, 0.5331, 0.9422], ["O", 0.629, 0.0031, 0.7852], ["O", 0.3215, 0.3331, 0.6113], ["O", 0.909, 0.5835, 0.8085], ["O", 0.5693, 0.4394, 0.7076], ["Ca", 0.0183, 0.2048, 0.9414], ["Ca", 0.8914, 0.4598, 0.6378], ["O", 0.6749, 0.0005, 0.6114], ["O", 0.4609, 0.8826, 0.6621], ["Ca", 0.231, 0.7956, 0.6401], ["Ca", 0.1311, 0.9166, 0.5876], ["Ca", 0.7916, 0.8874, 0.5846], ["O", 0.7879, 0.5907, 0.6578], ["O", 0.7831, 0.8709, 0.659], ["Ca", 0.5089, 0.8819, 0.7468], ["Hf", 0.0257, 0.3566, 0.6867], ["Hf", 0.6533, 0.9936, 0.8229], ["Ca", 0.4003, 0.9449, 0.8837], ["O", 0.9999, 0.0034, 0.9668], ["Ca", 0.4612, 0.6907, 0.8827], ["O", 0.5021, 0.4937, 0.9681], ["Ca", 0.4709, 0.872, 0.5829], ["O", 0.3373, 0.6794, 0.9672], ["Ca", 0.7883, 0.1564, 0.8807], ["O", 0.4597, 0.249, 0.8209], ["O", 0.8373, 0.1719, 0.967], ["Ca", 0.9989, 0.1161, 0.8054], ["Ca", 0.1877, 0.2183, 0.8836], ["O", 0.4549, 0.2337, 0.6624], ["Ca", 0.5591, 0.4444, 0.6372], ["O", 0.6123, 0.0853, 0.725], ["Ca", 0.0951, 0.218, 0.587], ["Ca", 0.7846, 0.2009, 0.7537], ["O", 0.2665, 0.0355, 0.8646], ["Ca", 0.7572, 0.5468, 0.5827], ["O", 0.1934, 0.3637, 0.5559], ["O", 0.3295, 0.6689, 0.5565], ["O", 0.0029, 0.5097, 0.9668], ["O", 0.8541, 0.7301, 0.556], ["Ca", 0.0513, 0.4819, 0.8037], ["Hf", 0.1508, 0.9873, 0.9466], ["O", 0.1877, 0.3531, 0.9671], ["O", 0.5064, 0.0115, 0.9675], ["Ca", 0.6561, 0.9838, 0.6896], ["Ca", 0.7931, 0.7953, 0.9403], ["O", 0.9962, 0.9996, 0.61], ["Ca", 0.3544, 0.6663, 0.6872], ["O", 0.9651, 0.472, 0.5567], ["O", 0.6597, 0.3715, 0.9162], ["O", 0.8703, 0.1428, 0.5568], ["O", 0.5042, 0.0381, 0.5563], ["Ca", 0.4648, 0.2131, 0.5823], ["O", 0.341, 0.0076, 0.6123], ["Ca", 0.3913, 0.5285, 0.5808], ["O", 0.4519, 0.5587, 0.6627], ["Ca", 0.828, 0.5152, 0.9449], ["O", 0.0949, 0.9433, 0.8077], ["O", 0.9941, 0.2883, 0.7806], ["O", 0.6699, 0.3352, 0.5575], ["O", 0.2172, 0.4473, 0.7082], ["Ca", 0.856, 0.7492, 0.8295], ["Ca", 0.6134, 0.5065, 0.8897], ["Ca", 0.1641, 0.6893, 0.9409], ["O", 0.7516, 0.1948, 0.837], ["O", 0.6732, 0.3369, 0.6129], ["Ca", 0.5196, 0.859, 0.9396], ["O", 0.9985, 0.3344, 0.6122], ["Ca", 0.6739, 0.1825, 0.9415], ["O", 0.0893, 0.8857, 0.6529], ["Ca", 0.2244, 0.4492, 0.6354], ["Hf", 0.8894, 0.7786, 0.6388], ["O", 0.6689, 0.5506, 0.8465], ["Ca", 0.3562, 0.3531, 0.6896], ["Ca", 0.8891, 0.1097, 0.6384], ["O", 0.8035, 0.9369, 0.8253], ["O", 0.6291, 0.8258, 0.5559], ["O", 0.5081, 0.878, 0.8503], ["Ca", 0.7026, 0.3792, 0.8262], ["O", 0.3855, 0.448, 0.8769], ["O", 0.166, 0.8079, 0.5563], ["Ca", 0.4268, 0.4316, 0.8364], ["O", 0.6659, 0.8376, 0.968], ["O", 0.9907, 0.2212, 0.8994], ["Ca", 0.6643, 0.656, 0.6909], ["O", 0.8322, 0.6763, 0.9695], ["Ca", 0.2316, 0.117, 0.6404], ["Ca", 0.7955, 0.2539, 0.5836], ["O", 0.5321, 0.494, 0.5565], ["O", 0.6612, 0.3365, 0.969], ["O", 0.9294, 0.3438, 0.7219], ["O", 0.1855, 0.2219, 0.8344], ["O", 0.5499, 0.7805, 0.7133], ["O", 0.105, 0.2504, 0.6657], ["Ca", 0.6343, 0.2871, 0.6963], ["O", 0.1827, 0.8493, 0.9697], ["Hf", 0.2635, 0.0911, 0.8299], ["O", 0.591, 0.6724, 0.9149]]}, "structure_after_r2scan": {"lattice_angstrom": [[9.228, 5.328, 0.0], [-9.228, 5.328, 0.0], [0.0, 0.0, 52.258]], "sites_fractional": [["Si", 0.9899, 0.4923, 0.5257], ["Si", 0.1702, 0.8253, 0.5252], ["Si", 0.9991, 0.9985, 0.517], ["Si", 0.1718, 0.3428, 0.5249], ["Si", 0.3324, 0.6654, 0.5249], ["Si", 0.3183, 0.1547, 0.526], ["Si", 0.5078, 0.4964, 0.5255], ["Si", 0.6541, 0.8267, 0.5249], ["Si", 0.5017, 0.0074, 0.5256], ["Si", 0.6662, 0.3312, 0.5259], ["Si", 0.8362, 0.6796, 0.5256], ["Si", 0.8434, 0.1609, 0.5258], ["C", 0.1618, 0.6577, 0.5127], ["C", 0.3307, 0.9973, 0.5129], ["C", 0.1635, 0.1697, 0.5123], ["C", 0.3408, 0.5024, 0.5128], ["C", 0.4952, 0.836, 0.5126], ["C", 0.4939, 0.3231, 0.5137], ["C", 0.6664, 0.6674, 0.5126], ["C", 0.828, 0.9912, 0.5121], ["C", 0.6747, 0.1678, 0.5137], ["C", 0.8296, 0.5042, 0.5137], ["C", 0.0065, 0.8348, 0.5121], ["C", 0.0005, 0.3321, 0.5128], ["Si", 0.166, 0.6647, 0.4767], ["Si", 0.3335, 0.9995, 0.4768], ["Si", 0.1671, 0.1682, 0.4756], ["Si", 0.3351, 0.5011, 0.4767], ["Si", 0.4985, 0.8336, 0.4767], ["Si", 0.4987, 0.3308, 0.4771], ["Si", 0.666, 0.6661, 0.4766], ["Si", 0.8313, 0.9983, 0.4756], ["Si", 0.6687, 0.1673, 0.4771], ["Si", 0.8321, 0.5008, 0.4771], ["Si", 0.0013, 0.8327, 0.4756], ["Si", 1.0, 0.3338, 0.4767], ["C", 0.1667, 0.5, 0.4643], ["C", 0.3333, 0.8333, 0.4643], ["C", 0.1667, 1.0, 0.4643], ["C", 0.3333, 0.3333, 0.4643], ["C", 0.5, 0.6667, 0.4643], ["C", 0.5, 0.1667, 0.4643], ["C", 0.6667, 0.5, 0.4643], ["C", 0.8333, 0.8333, 0.4643], ["C", 0.6667, 1.0, 0.4643], ["C", 0.8333, 0.3333, 0.4643], ["C", 0.0, 0.6667, 0.4643], ["C", 0.0, 0.1667, 0.4643], ["Si", 0.1667, 0.5, 0.428], ["Si", 0.3333, 0.8333, 0.428], ["Si", 0.1667, 1.0, 0.428], ["Si", 0.3333, 0.3333, 0.428], ["Si", 0.5, 0.6667, 0.428], ["Si", 0.5, 0.1667, 0.428], ["Si", 0.6667, 0.5, 0.428], ["Si", 0.8333, 0.8333, 0.428], ["Si", 0.6667, 1.0, 0.428], ["Si", 0.8333, 0.3333, 0.428], ["Si", 0.0, 0.6667, 0.428], ["Si", 0.0, 0.1667, 0.428], ["C", 0.1667, 0.6667, 0.416], ["C", 0.3333, 0.0, 0.416], ["C", 0.1667, 0.1667, 0.416], ["C", 0.3333, 0.5, 0.416], ["C", 0.5, 0.8333, 0.416], ["C", 0.5, 0.3333, 0.416], ["C", 0.6667, 0.6667, 0.416], ["C", 0.8333, 0.0, 0.416], ["C", 0.6667, 0.1667, 0.416], ["C", 0.8333, 0.5, 0.416], ["C", 0.0, 0.8333, 0.416], ["C", 0.0, 0.3333, 0.416], ["Si", 0.1667, 0.6667, 0.3798], ["Si", 0.3333, 0.0, 0.3798], ["Si", 0.1667, 0.1667, 0.3798], ["Si", 0.3333, 0.5, 0.3798], ["Si", 0.5, 0.8333, 0.3798], ["Si", 0.5, 0.3333, 0.3798], ["Si", 0.6667, 0.6667, 0.3798], ["Si", 0.8333, 0.0, 0.3798], ["Si", 0.6667, 0.1667, 0.3798], ["Si", 0.8333, 0.5, 0.3798], ["Si", 0.0, 0.8333, 0.3798], ["Si", 0.0, 0.3333, 0.3798], ["C", 1.0, 0.5, 0.3679], ["C", 0.1667, 0.8333, 0.3679], ["C", 0.0, 0.0, 0.3679], ["C", 0.1667, 0.3333, 0.3679], ["C", 0.3333, 0.6667, 0.3679], ["C", 0.3333, 0.1667, 0.3679], ["C", 0.5, 0.5, 0.3679], ["C", 0.6667, 0.8333, 0.3679], ["C", 0.5, 1.0, 0.3679], ["C", 0.6667, 0.3333, 0.3679], ["C", 0.8333, 0.6667, 0.3679], ["C", 0.8333, 0.1667, 0.3679], ["Si", 1.0, 0.5, 0.3317], ["Si", 0.1667, 0.8333, 0.3317], ["Si", 0.0, 0.0, 0.3317], ["Si", 0.1667, 0.3333, 0.3317], ["Si", 0.3333, 0.6667, 0.3317], ["Si", 0.3333, 0.1667, 0.3317], ["Si", 0.5, 0.5, 0.3317], ["Si", 0.6667, 0.8333, 0.3317], ["Si", 0.5, 1.0, 0.3317], ["Si", 0.6667, 0.3333, 0.3317], ["Si", 0.8333, 0.6667, 0.3317], ["Si", 0.8333, 0.1667, 0.3317], ["C", 0.1667, 0.6667, 0.3196], ["C", 0.3333, 0.0, 0.3196], ["C", 0.1667, 0.1667, 0.3196], ["C", 0.3333, 0.5, 0.3196], ["C", 0.5, 0.8333, 0.3196], ["C", 0.5, 0.3333, 0.3196], ["C", 0.6667, 0.6667, 0.3196], ["C", 0.8333, 0.0, 0.3196], ["C", 0.6667, 0.1667, 0.3196], ["C", 0.8333, 0.5, 0.3196], ["C", 0.0, 0.8333, 0.3196], ["C", 0.0, 0.3333, 0.3196], ["H", 0.1667, 0.6667, 0.2991], ["H", 0.3333, 0.0, 0.2991], ["H", 0.1667, 0.1667, 0.2991], ["H", 0.3333, 0.5, 0.2991], ["H", 0.5, 0.8333, 0.2991], ["H", 0.5, 0.3333, 0.2991], ["H", 0.6667, 0.6667, 0.2991], ["H", 0.8333, 0.0, 0.2991], ["H", 0.6667, 0.1667, 0.2991], ["H", 0.8333, 0.5, 0.2991], ["H", 0.0, 0.8333, 0.2991], ["H", 0.0, 0.3333, 0.2991], ["Si", 0.9989, 0.4993, 0.9986], ["Si", 0.1705, 0.835, 0.0017], ["Si", 0.9988, 0.0014, 0.9999], ["Si", 0.1712, 0.338, 0.9984], ["Si", 0.335, 0.6699, 0.9994], ["Si", 0.3289, 0.1625, 0.0015], ["Si", 0.5023, 0.4997, 0.9995], ["Si", 0.6656, 0.8333, 0.9991], ["Si", 0.5009, 0.0035, 0.9987], ["Si", 0.6658, 0.3333, 0.0006], ["Si", 0.8322, 0.6693, 0.0005], ["Si", 0.8322, 0.1676, 0.999], ["C", 0.1661, 0.6654, 0.0115], ["C", 0.3354, 0.0004, 0.0129], ["C", 0.1643, 0.1685, 0.0117], ["C", 0.3357, 0.5028, 0.0111], ["C", 0.5004, 0.836, 0.0112], ["C", 0.4978, 0.3316, 0.012], ["C", 0.6656, 0.6675, 0.0121], ["C", 0.8329, 0.0006, 0.0111], ["C", 0.6674, 0.1675, 0.0118], ["C", 0.8339, 0.5015, 0.0116], ["C", 0.0019, 0.8363, 0.0118], ["C", 0.0015, 0.3342, 0.0106], ["Si", 0.1664, 0.6658, 0.048], ["Si", 0.3344, 0.0001, 0.0486], ["Si", 0.1656, 0.1671, 0.0481], ["Si", 0.3337, 0.5005, 0.0477], ["Si", 0.5, 0.8338, 0.0477], ["Si", 0.4996, 0.333, 0.0482], ["Si", 0.6658, 0.6666, 0.048], ["Si", 0.8333, 0.0001, 0.0478], ["Si", 0.6667, 0.1664, 0.048], ["Si", 0.8336, 0.5001, 0.0479], ["Si", 0.0002, 0.8342, 0.0482], ["Si", 0.0003, 0.3335, 0.0475], ["C", 0.1667, 0.5, 0.0601], ["C", 0.3333, 0.8333, 0.0601], ["C", 0.1667, 1.0, 0.0601], ["C", 0.3333, 0.3333, 0.0601], ["C", 0.5, 0.6667, 0.0601], ["C", 0.5, 0.1667, 0.0601], ["C", 0.6667, 0.5, 0.0601], ["C", 0.8333, 0.8333, 0.0601], ["C", 0.6667, 1.0, 0.0601], ["C", 0.8333, 0.3333, 0.0601], ["C", 0.0, 0.6667, 0.0601], ["C", 0.0, 0.1667, 0.0601], ["Si", 0.1667, 0.5, 0.0964], ["Si", 0.3333, 0.8333, 0.0964], ["Si", 0.1667, 1.0, 0.0964], ["Si", 0.3333, 0.3333, 0.0964], ["Si", 0.5, 0.6667, 0.0964], ["Si", 0.5, 0.1667, 0.0964], ["Si", 0.6667, 0.5, 0.0964], ["Si", 0.8333, 0.8333, 0.0964], ["Si", 0.6667, 1.0, 0.0964], ["Si", 0.8333, 0.3333, 0.0964], ["Si", 0.0, 0.6667, 0.0964], ["Si", 0.0, 0.1667, 0.0964], ["C", 0.1667, 0.6667, 0.1084], ["C", 0.3333, 0.0, 0.1084], ["C", 0.1667, 0.1667, 0.1084], ["C", 0.3333, 0.5, 0.1084], ["C", 0.5, 0.8333, 0.1084], ["C", 0.5, 0.3333, 0.1084], ["C", 0.6667, 0.6667, 0.1084], ["C", 0.8333, 0.0, 0.1084], ["C", 0.6667, 0.1667, 0.1084], ["C", 0.8333, 0.5, 0.1084], ["C", 0.0, 0.8333, 0.1084], ["C", 0.0, 0.3333, 0.1084], ["Si", 0.1667, 0.6667, 0.1446], ["Si", 0.3333, 0.0, 0.1446], ["Si", 0.1667, 0.1667, 0.1446], ["Si", 0.3333, 0.5, 0.1446], ["Si", 0.5, 0.8333, 0.1446], ["Si", 0.5, 0.3333, 0.1446], ["Si", 0.6667, 0.6667, 0.1446], ["Si", 0.8333, 0.0, 0.1446], ["Si", 0.6667, 0.1667, 0.1446], ["Si", 0.8333, 0.5, 0.1446], ["Si", 0.0, 0.8333, 0.1446], ["Si", 0.0, 0.3333, 0.1446], ["C", 1.0, 0.5, 0.1565], ["C", 0.1667, 0.8333, 0.1565], ["C", 0.0, 0.0, 0.1565], ["C", 0.1667, 0.3333, 0.1565], ["C", 0.3333, 0.6667, 0.1565], ["C", 0.3333, 0.1667, 0.1565], ["C", 0.5, 0.5, 0.1565], ["C", 0.6667, 0.8333, 0.1565], ["C", 0.5, 1.0, 0.1565], ["C", 0.6667, 0.3333, 0.1565], ["C", 0.8333, 0.6667, 0.1565], ["C", 0.8333, 0.1667, 0.1565], ["Si", 1.0, 0.5, 0.1927], ["Si", 0.1667, 0.8333, 0.1927], ["Si", 0.0, 0.0, 0.1927], ["Si", 0.1667, 0.3333, 0.1927], ["Si", 0.3333, 0.6667, 0.1927], ["Si", 0.3333, 0.1667, 0.1927], ["Si", 0.5, 0.5, 0.1927], ["Si", 0.6667, 0.8333, 0.1927], ["Si", 0.5, 1.0, 0.1927], ["Si", 0.6667, 0.3333, 0.1927], ["Si", 0.8333, 0.6667, 0.1927], ["Si", 0.8333, 0.1667, 0.1927], ["C", 0.1667, 0.6667, 0.2048], ["C", 0.3333, 0.0, 0.2048], ["C", 0.1667, 0.1667, 0.2048], ["C", 0.3333, 0.5, 0.2048], ["C", 0.5, 0.8333, 0.2048], ["C", 0.5, 0.3333, 0.2048], ["C", 0.6667, 0.6667, 0.2048], ["C", 0.8333, 0.0, 0.2048], ["C", 0.6667, 0.1667, 0.2048], ["C", 0.8333, 0.5, 0.2048], ["C", 0.0, 0.8333, 0.2048], ["C", 0.0, 0.3333, 0.2048], ["H", 0.1667, 0.6667, 0.2253], ["H", 0.3333, 0.0, 0.2253], ["H", 0.1667, 0.1667, 0.2253], ["H", 0.3333, 0.5, 0.2253], ["H", 0.5, 0.8333, 0.2253], ["H", 0.5, 0.3333, 0.2253], ["H", 0.6667, 0.6667, 0.2253], ["H", 0.8333, 0.0, 0.2253], ["H", 0.6667, 0.1667, 0.2253], ["H", 0.8333, 0.5, 0.2253], ["H", 0.0, 0.8333, 0.2253], ["H", 0.0, 0.3333, 0.2253], ["O", 0.8163, 0.2194, 0.669], ["Ca", 0.096, 0.6868, 0.7894], ["Ca", 0.1346, 0.6061, 0.5816], ["O", 0.3239, 0.7347, 0.911], ["Ca", 0.5614, 0.758, 0.6344], ["O", 0.1087, 0.5151, 0.6653], ["O", 0.3069, 0.1401, 0.9705], ["O", 0.3301, 0.6532, 0.6117], ["O", 0.9942, 0.6686, 0.6121], ["Ca", 0.4722, 0.2972, 0.9455], ["O", 0.0269, 0.7962, 0.9269], ["O", 0.7037, 0.6727, 0.6116], ["Ca", 0.5478, 0.0881, 0.6355], ["O", 0.2852, 0.1036, 0.9193], ["O", 0.2698, 0.1258, 0.5567], ["Ca", 0.1336, 0.3927, 0.7472], ["O", 0.6, 0.0239, 0.9082], ["O", 0.1695, 0.5414, 0.7809], ["Ca", 0.3686, 0.5295, 0.9438], ["O", 0.6284, 0.9601, 0.7842], ["O", 0.3216, 0.3181, 0.6106], ["O", 0.9191, 0.5309, 0.8139], ["O", 0.5691, 0.413, 0.7072], ["Ca", 0.0024, 0.1911, 0.9439], ["Ca", 0.8913, 0.4418, 0.6372], ["O", 0.6711, 0.9818, 0.6117], ["O", 0.461, 0.8623, 0.6619], ["Ca", 0.2298, 0.7801, 0.6393], ["Ca", 0.1314, 0.9097, 0.5863], ["Ca", 0.7908, 0.8695, 0.5837], ["O", 0.788, 0.5732, 0.6569], ["O", 0.7809, 0.8527, 0.6587], ["Ca", 0.5235, 0.8513, 0.7448], ["Hf", 0.0289, 0.335, 0.6862], ["Hf", 0.7003, 0.9709, 0.8194], ["Ca", 0.366, 0.9624, 0.8972], ["O", 0.0011, 0.0016, 0.9663], ["Ca", 0.4531, 0.6891, 0.8828], ["O", 0.5033, 0.4904, 0.9681], ["Ca", 0.4742, 0.8629, 0.5816], ["O", 0.3351, 0.6754, 0.9676], ["Ca", 0.7657, 0.0532, 0.8809], ["O", 0.4823, 0.2184, 0.8244], ["O", 0.8294, 0.1665, 0.9675], ["Ca", 0.0308, 0.0532, 0.7962], ["Ca", 0.1927, 0.1728, 0.8852], ["O", 0.4538, 0.2143, 0.6616], ["Ca", 0.5578, 0.4262, 0.6353], ["O", 0.6135, 0.0538, 0.7239], ["Ca", 0.0909, 0.2031, 0.5846], ["Ca", 0.7854, 0.1693, 0.7518], ["O", 0.2546, 0.0093, 0.8647], ["Ca", 0.7594, 0.5379, 0.5809], ["O", 0.1905, 0.3614, 0.5557], ["O", 0.3312, 0.6644, 0.5562], ["O", 0.9973, 0.501, 0.9669], ["O", 0.8565, 0.7285, 0.556], ["Ca", 0.0176, 0.3664, 0.8077], ["Hf", 0.1528, 0.9744, 0.9474], ["O", 0.1847, 0.3458, 0.9665], ["O", 0.5031, 0.0117, 0.9672], ["Ca", 0.6631, 0.9588, 0.6872], ["Ca", 0.7973, 0.8003, 0.9402], ["O", 0.995, 0.9857, 0.6099], ["Ca", 0.3566, 0.6439, 0.6862], ["O", 0.962, 0.4688, 0.5566], ["O", 0.6597, 0.3736, 0.9167], ["O", 0.874, 0.1388, 0.5562], ["O", 0.5036, 0.033, 0.5564], ["Ca", 0.4636, 0.2001, 0.5811], ["O", 0.3378, 0.9914, 0.6119], ["Ca", 0.3854, 0.5158, 0.5797], ["O", 0.4528, 0.5373, 0.6619], ["Ca", 0.8256, 0.5172, 0.9458], ["O", 0.1373, 0.9045, 0.8057], ["O", 0.9866, 0.2109, 0.7771], ["O", 0.6674, 0.3292, 0.5572], ["O", 0.2224, 0.4256, 0.7078], ["Ca", 0.8649, 0.7051, 0.8301], ["Ca", 0.6112, 0.5038, 0.8904], ["Ca", 0.1588, 0.6778, 0.9425], ["O", 0.8063, 0.1766, 0.8321], ["O", 0.6727, 0.3196, 0.6126], ["Ca", 0.5163, 0.8524, 0.9414], ["O", 0.996, 0.3162, 0.6119], ["Ca", 0.6743, 0.1809, 0.9416], ["O", 0.0879, 0.8698, 0.653], ["Ca", 0.2221, 0.4316, 0.634], ["Hf", 0.8901, 0.7618, 0.638], ["O", 0.675, 0.5216, 0.8476], ["Ca", 0.3575, 0.3329, 0.6881], ["Ca", 0.8882, 0.0935, 0.6367], ["O", 0.8363, 0.8957, 0.8173], ["O", 0.6317, 0.8254, 0.5556], ["O", 0.588, 0.8722, 0.8508], ["Ca", 0.718, 0.3436, 0.8326], ["O", 0.3785, 0.4235, 0.8762], ["O", 0.1677, 0.8026, 0.5559], ["Ca", 0.4357, 0.4021, 0.8366], ["O", 0.666, 0.834, 0.9679], ["O", 0.9755, 0.1232, 0.9021], ["Ca", 0.664, 0.6301, 0.689], ["O", 0.8313, 0.6788, 0.9697], ["Ca", 0.2284, 0.0997, 0.6392], ["Ca", 0.7986, 0.2505, 0.5818], ["O", 0.5352, 0.4942, 0.5562], ["O", 0.6626, 0.3335, 0.9693], ["O", 0.9382, 0.3098, 0.7225], ["O", 0.2018, 0.1908, 0.8275], ["O", 0.5601, 0.7544, 0.7115], ["O", 0.1078, 0.2317, 0.6651], ["Ca", 0.6245, 0.2561, 0.6943], ["O", 0.1839, 0.8439, 0.97], ["Hf", 0.2817, 0.0616, 0.8293], ["O", 0.5917, 0.679, 0.9136]]}, "definitions": "The barrier for holes is the channel's valence edge less the insulator's, and that for electrons is the insulator's conduction edge less the channel's. By our own rule, the glass's valence edge passes over one filled level for every 20 anions, which in oxides usually puts it 0.2 to 0.7 eV under the highest, and with nitrogen can put it further. Its conduction edge passes over up to as many empty levels that are spread over fewer than ten atoms.", "run_times": ["r²SCAN and HSE06 on the channel's crystal (8 atoms): 8 s on 16 vCPUs (Intel Xeon).", "melt, quench and vibrations of the glass with PET-MAD, 6 runs (109 atoms): 2,020 to 2,781 s each on 4 vCPUs (AMD EPYC).", "r²SCAN relaxation of the glass in the DFT code, 6 runs (109 atoms): 121 to 894 s each on 16 vCPUs (AMD EPYC).", "levels of the glass in the DFT code, once with HSE06 and twice with dielectric-dependent PBE0, 6 runs (109 atoms): 330 to 530 s each on 16 vCPUs (AMD EPYC).", "melt and quench of the insulator on the channel with PET-MAD, 10 runs (283 atoms): 723 to 1,580 s each on 16 vCPUs (AMD EPYC, Intel Xeon).", "r²SCAN relaxation of the stack in the DFT code, 10 runs (379 atoms): 249 to 815 s each on 16 vCPUs (AMD EPYC, Intel Xeon)."]}